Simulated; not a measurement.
{"formula": "ScFe2B2", "space_group": "I4/mmm", "property": "magnetocrystalline anisotropy and orbital moments", "method": {"name": "r²SCAN with spin–orbit coupling, in the projected form, by second variation, summed by tetrahedra", "program": "dft", "known_error": "On 20 ferromagnetic metals in our tests, given their measured structures and orders, it had the measured easy direction for 16 and the anisotropy constant within a factor of two for 10, but another order can reverse its sign. r²SCAN has no unique form for spins that can tilt. On 60 random magnets with small cells, in the DFT code but with smearing, older PAW data and coarser k-meshes, the spin–orbit part in its multicollinear form, which we trust less, differed from the projected form's by a median of 21%, and had the other sign for 6. In the projected form, second variation came within 10% of self-consistent runs for 56 of the 58 of those that had both."}, "notes": ["These values belong to the calculated collinear order, which may well not be the real one, and another order would have others.", "The anisotropy field is 2K/M, the magnetic hardness is √(K/μ₀M²), and the bound on the energy product is for a coercivity as large as that field.", "The anisotropy is for 0 K, and includes the dipolar energy. We haven't tested the orbital moments against measurements.", "The remaining notes are on the crystal's structure and ground state.", "r²SCAN puts the magnetic metals Cr, Fe and Co too low in energy beside many of their compounds, so one that has been made can seem unstable, most of all where that element is among its competing phases.", "r²SCAN can give a metal moments that are too large, or that the real one lacks, and can choose the wrong order."], "caution": "The crystal's structure or ground state is in some doubt; see the notes after the results.", "structure": {"cell": {"a": 3.377, "c": 9.128}, "sites": [["Sc", "2a", 0, 0, 0], ["Fe", "4d", 0, 0.5, 0.25], ["B", "4e", 0, 0, 0.3994]], "relaxed_in": "r²SCAN", "starting_structure": "a calculated one from the Open Quantum Materials Database"}, "values": {"anisotropy_constant_MJ_per_m3": 1.36, "anisotropy_energy_meV_per_magnetic_atom": 0.22, "easy_axis": "c", "direction_is_clear_of_the_k_point_error": true, "anisotropy_field_T": 4.4, "magnetic_hardness_parameter": 1.7, "bound_on_the_energy_product_kJ_per_m3": 117, "spin_magnetisation_T": 0.77, "orbital_moments_μB": {"spins along c": {"Sc": 0.003, "Fe": 0.036}, "spins along a": {"Sc": -0.006, "Fe": 0.035}}}, "ground_state": {"method": "r²SCAN", "program": "dft", "energy_above_hull_meV_per_atom": 61, "magnetic_order": "ferromagnetic", "kind_of_order_is_decided_in_this_method": false}, "notes_on_the_results": {"notes": ["Spin–orbit coupling is added to the collinear state by second variation. In r²SCAN the spin moments within atomic spheres are Sc −0.08, Fe 1.91, B −0.09 μB.", "The easy axis is c. Spins at right angles to it, along a, cost 0.220 meV per magnetic atom more, so K = 1.36 MJ/m³, to within about 0.02 from the k-points and how they are summed.", "In meV per magnetic atom, the energy along a less that along c is made of +0.283 from spin–orbit coupling in second variation with smearing, −0.006 from removing the smearing and −0.057 from the dipolar fields between the atoms (without a sample's shape). Half the change in each element's spin–orbit energy is Sc +0.006, Fe +0.275, B +0.000. That splits what two elements cause together equally between them, and would add up to the first part if second order were exact.", "Orbital moments are means over a site's atoms, projected on orthogonalised (Löwdin) atomic orbitals, in second variation, and positive where parallel to the atom's spin.", "The dipolar part is summed over the spin density of the run without spin–orbit coupling. It leaves out each atom's field on itself, taking an atom to be all the points that lie nearest to it. With touching spheres as the atoms, it would be −0.056 meV per magnetic atom, in place of −0.057.", "In its projected form, r²SCAN sees the spin density only along the direction that is being tested, so a tilt of the spins away from that direction has no exchange field.", "The finest k-mesh has 6,912 points. The directions' energies are summed on it by tetrahedra, which have no smearing but converge more slowly with the k-mesh. The density, the spin and orbital moments and the elements' shares have a Gaussian smearing of 0.1 eV. The PAW data and the cutoff, of 561 eV, are the defaults of the DFT code.", "The remaining notes are on the crystal's structure and ground state.", "The magnetic order is undecided, since the lowest states are too close to rank with confidence."]}, "run_times": {"this_property": ["r²SCAN single point (5 atoms, 864 k-points, spin-polarised): 11 s on 4 vCPUs (Intel Xeon).", "NumPy and SciPy, dipolar sum over the spin density: 2 s on 4 vCPUs (Intel Xeon).", "r²SCAN single point with force-theorem magnetic anisotropy, continued from the converged state (5 atoms, 864 k-points, 6,912-point k-mesh for the non-self-consistent bands, spin-polarised): 78 s on 4 vCPUs (Intel Xeon).", "Together these used 6.1 vCPU-minutes."]}}